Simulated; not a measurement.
{"formula": "SrRhGe2Si", "space_group": "I4mm", "property": "relaxed structure and formation energy", "method": {"name": "r²SCAN", "program": "dft", "known_error": "On alloys and other crystals with few anions or none in our tests, it missed measured formation enthalpies by 0.05 eV per atom and volumes by 1.5% on average. Its competing phases and elements may have used any of our builds. Put on one zero, their energies agreed within 0.13 meV per atom in nine of ten, but about one magnetic run in fifty ended in another state."}, "notes": ["A learned potential took the relaxation's first steps, and DFT finished it. No distortion of lower symmetry was looked for, except any that an order of spins or orbitals brings, so the crystal may be unstable against one.", "The hull is built from a list of measured and predicted phases of these elements, in the same method. Most of those were relaxed by a learned potential and then loosely by DFT, which in a few left the potential's cell as it was.", "In our tests the cohesive energies of 22 transition metals missed by 0.4 eV per atom on average, and a compound carries its elements' errors in proportion.", "The states at the Fermi level are averaged over about 0.1 eV.", "The formation energy is relative to fcc Sr (ferromagnetic in r²SCAN, unlike the real metal; the moments lower that metal by about 8 meV per Sr atom), fcc Rh, diamond Ge and diamond Si.", "Our list of phases has no other structure of this formula, so none was compared."], "values": {"formation_energy_eV_per_atom": -0.594, "energy_above_hull_meV_per_atom": 88, "cohesive_energy_eV_per_atom": 4.53, "band_gap_eV": 0.0, "states_at_fermi_level_per_eV_per_atom": 0.34, "unenhanced_sommerfeld_coefficient_mJ_per_K2_per_mol_of_atoms": 0.8, "density_g_per_cm3": 6.22, "volume_Å3_per_atom": 19.43, "magnetic_order": "none", "dimensions_of_bonding": 3, "is_polar": true, "nearest_neighbours_Å": {"Rh–Si": 2.34, "Rh–Ge": 2.48, "Sr–Si": 3.26}, "neighbours": {"Sr": "4 Si at 3.26 Å, 8 Ge (4 at 3.30 and 4 at 3.35 Å) and 5 Rh (4 at 3.43 and 1 at 3.56 Å)", "Rh": "1 Si at 2.34 Å, 4 Ge at 2.48 Å and 5 Sr (4 at 3.43 and 1 at 3.56 Å)", "Ge": "2 Rh at 2.48 Å, 2 Si at 2.68 Å, 4 Ge at 3.13 Å and 4 Sr (2 at 3.30 and 2 at 3.35 Å)", "Si": "1 Rh at 2.34 Å, 4 Ge at 2.68 Å and 4 Sr at 3.26 Å"}, "lowest_mixture_of_other_formulas": [{"formula": "SrGe2", "space_group": "P-3m1", "share_of_atoms": 0.6, "formation_energy_eV_per_atom": -0.572, "structure_is_from": "the Materials Project"}, {"formula": "RhSi", "space_group": "Pnma", "share_of_atoms": 0.4, "formation_energy_eV_per_atom": -0.846, "structure_is_from": "the Materials Project"}], "energy_above_that_mixture_meV_per_atom": 88}, "structure": {"cell": {"a": 4.423, "c": 9.934}, "sites": [["Sr", "2a", 0, 0, 0], ["Rh", "2a", 0, 0, 0.3584], ["Ge", "4b", 0, 0.5, 0.2463], ["Si", "2a", 0, 0, 0.5936]], "relaxed_in": "r²SCAN", "before_relaxation": {"source": "a calculated one from the Open Quantum Materials Database", "space_group": "I4mm", "cell": {"a": 4.457, "c": 10.011}, "sites": [["Sr", "2a", 0, 0, 0], ["Rh", "2a", 0, 0, 0.3592], ["Ge", "4b", 0, 0.5, 0.2459], ["Si", "2a", 0, 0, 0.5944]]}}, "notes_on_the_results": {"notes": ["No lower state came from starting with parallel or opposed spins."]}, "run_times": {"relaxation_and_ground_state": ["The learned potential PET-MAD, first guess at the structure, which DFT may not use (5 atoms): 13 s on 4 vCPUs (Intel Xeon).", "r²SCAN single point, 10 runs: from 5 s (5 atoms, 400 k-points, light settings) to 25 s (10 atoms, 216 k-points, spin-polarised, light settings) on 4 vCPUs (AMD EPYC), summing to 1.7 min.", "r²SCAN single point (10 atoms, 256 k-points, spin-polarised, light settings): 11 s on 16 vCPUs (AMD EPYC).", "r²SCAN relaxation (5 atoms, 400 k-points, 5 steps): 16 s on 4 vCPUs (AMD EPYC).", "r²SCAN single point with band energies (5 atoms, 512 k-points, bands at 199 k-points): 17 s on 4 vCPUs (AMD EPYC).", "Together these used 13 vCPU-minutes."]}}